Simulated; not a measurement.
{"formula": "RhIrBr6", "space_group": "C2", "property": "effective masses", "method": {"name": "r²SCAN+rVV10 without spin–orbit coupling or phonons, as the bare bands' conductivity masses, averaged over each edge's carriers at 300 K", "program": "The DFT code and BoltzTraP2 26.3.1", "known_error": "We have no test on the edges of a gap that may lie between d levels, whose masses depend strongly on the functional."}, "notes": ["The layers lie in the ab plane.", "A carrier's mass is the harmonic mean over directions.", "The distance to the next band is the least at one k-point, among the states within 0.1 eV of the edge.", "Spin–orbit coupling on its heavy atoms can change the masses markedly.", "Coordinates of k are in the reciprocal axes of the conventional cell.", "The remaining notes are on the crystal's structure and ground state.", "In our tests on compounds of Rh, Ir, Pd, Pt or Au with oxygen or a halogen, the gap in r²SCAN+rVV10 was typically 30 to 50% narrower than HSE06's, which may itself be too wide."], "caution": "Some of these results are doubtful; see the notes after them.", "values": {"electron_mass_mₑ": 2.0, "electron_masses_by_direction_mₑ": {"at 5° from [101]": 0.86, "along b": 4.5, "at 5° from [10−1]": 12}, "electron_mass_within_layers_mₑ": 3.4, "electron_density_of_states_mass_mₑ": 4.0, "effective_density_of_conduction_states_at_300_K_per_cm3": 2e+20, "conduction_bottom_at": "near k = (0.11, 1, 0.39)", "distance_to_the_next_conduction_band_eV": 0.13, "hole_mass_mₑ": 1.9, "hole_masses_by_direction_mₑ": {"at 17° from a": 1.4, "along b": 1.9, "at 17° from the normal to the ab plane": 2.7}, "hole_mass_within_layers_mₑ": 1.6, "hole_density_of_states_mass_mₑ": 2.0, "effective_density_of_valence_states_at_300_K_per_cm3": 7.1e+19, "valence_top_at": "zone-boundary point k = (0, 1, 0)", "distance_to_the_next_valence_band_eV": 0.18}, "structure": {"cell": {"a": 6.321, "b": 10.953, "c": 6.327, "beta": 108.29}, "sites": [["Rh", "2a", 0, 0, 0], ["Ir", "2a", 0, 0.3332, 0], ["Br", "4c", 0.2235, 0.1667, 0.2342], ["Br", "4c", 0.2471, 0.492, 0.2321], ["Br", "4c", 0.2473, 0.8412, 0.2321]], "relaxed_in": "r²SCAN+rVV10", "starting_structure": "a calculated one from the Open Quantum Materials Database"}, "ground_state": {"method": "r²SCAN+rVV10", "program": "dft", "energy_above_hull_meV_per_atom": 0, "magnetic_order": "none"}, "notes_on_the_results": {"notes": ["The gap of these bands, 1.33 eV, is well under HSE06's with spin–orbit coupling, 2.24, but HSE06 can overstate the gaps of such compounds, so either may be the nearer."]}, "run_times": {"this_property": ["r²SCAN+rVV10 single point with band energies, 5 runs (8 atoms, 45 k-points): from 7 s (bands at 262 k-points) to 36 s (bands at 320 k-points) on 16 vCPUs, summing to 88 s.", "r²SCAN+rVV10 single point with band energies (8 atoms, 45 k-points, bands at 1 k-point): 9 s on 4 vCPUs (Intel Xeon).", "BoltzTraP2, band interpolation and Boltzmann transport (8 atoms, 5 bands, 601 irreducible k-points): 9 s on 4 vCPUs (AMD EPYC).", "Together these used 25 vCPU-minutes."]}}